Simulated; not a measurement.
{"formula": "LaRuZn2", "space_group": "P2_1/m", "property": "relaxed structure and formation energy", "method": {"name": "r²SCAN", "program": "dft", "known_error": "On alloys and other crystals with few anions or none in our tests, it missed measured formation enthalpies by 0.05 eV per atom and volumes by 1.5% on average. Its competing phases and elements may have used any of our builds. Put on one zero, their energies agreed within 0.13 meV per atom in nine of ten, but about one magnetic run in fifty ended in another state."}, "notes": ["A learned potential took the relaxation's first steps, and DFT finished it. No distortion of lower symmetry was looked for, except any that an order of spins or orbitals brings, so the crystal may be unstable against one.", "The hull is built from a list of measured and predicted phases of these elements, in the same method. Most of those were relaxed by a learned potential and then loosely by DFT, which in a few left the potential's cell as it was.", "In our tests the cohesive energies of 22 transition metals missed by 0.4 eV per atom on average, and a compound carries its elements' errors in proportion.", "The states at the Fermi level are averaged over about 0.1 eV.", "The formation energy is relative to double hcp La, hcp Ru and hcp Zn."], "values": {"formation_energy_eV_per_atom": -0.32, "energy_above_hull_meV_per_atom": 46, "cohesive_energy_eV_per_atom": 3.61, "band_gap_eV": 0.0, "states_at_fermi_level_per_eV_per_atom": 0.63, "unenhanced_sommerfeld_coefficient_mJ_per_K2_per_mol_of_atoms": 1.48, "density_g_per_cm3": 8.02, "volume_Å3_per_atom": 19.19, "magnetic_order": "none", "dimensions_of_bonding": 3, "is_polar": false, "nearest_neighbours_Å": {"La–Ru": 2.63, "Zn–Zn": 2.63}, "neighbours": {"La": "2 Ru at 2.63 and 2.79 Å (149° apart), 10 Zn at 3.18 to 3.46 Å and 2 La at 3.67 Å", "Ru": "2 La at 2.63 and 2.79 Å and 6 Zn (2 at 2.64, 2 at 2.67 and 2 at 2.68 Å)", "Zn": "3 Zn (1 at 2.63, 1 at 2.64 and 1 at 3.10 Å), 3 Ru (1 at 2.64, 1 at 2.67 and 1 at 2.68 Å) and 4 La at 3.18 to 3.31 Å"}, "shortest_distances_of_other_pairs_Å": {"Ru–Ru": 3.89}, "lowest_mixture_of_other_formulas": [{"formula": "La2RuZn4", "space_group": "P4/nmm", "share_of_atoms": 0.875, "formation_energy_eV_per_atom": -0.391, "structure_is_by_analogy": true}, {"formula": "Ru", "share_of_atoms": 0.125}], "energy_above_that_mixture_meV_per_atom": 22}, "structure": {"cell": {"a": 4.524, "b": 6.855, "c": 5.222, "beta": 108.56}, "sites": [["La", "2e", 0.0342, 0.25, 0.1312], ["Ru", "2e", 0.8674, 0.25, 0.6012], ["Zn", "4f", 0.3985, 0.0583, 0.6976]], "relaxed_in": "r²SCAN", "before_relaxation": {"source": "a calculated one from the Open Quantum Materials Database", "space_group": "P2_1/m", "cell": {"a": 4.538, "b": 6.907, "c": 5.242, "beta": 108.83}, "sites": [["La", "2e", 0.0395, 0.25, 0.1363], ["Ru", "2e", 0.8633, 0.25, 0.5997], ["Zn", "4f", 0.3992, 0.0573, 0.7065]]}}, "notes_on_the_results": {"notes": ["The crystal lies 46 meV per atom above another structure of this formula, one built by analogy with a form of Ca₂LaRu, in space group Pnma. That structure has a formation energy of −0.367 eV per atom and 19.5 Å³ per atom, and is listed with 16 atoms in its primitive cell. On its own mesh of k-points, that structure's gap is zero in r²SCAN.", "No lower state came from starting with parallel or opposed spins."]}, "run_times": {"relaxation_and_ground_state": ["The learned potential PET-MAD, first guess at the structure, which DFT may not use (8 atoms): 8 s on 4 vCPUs (AMD EPYC).", "r²SCAN single point, 8 runs (8 atoms): from 16 s (224 k-points, light settings) to 54 s (210 k-points, spin-polarised, light settings) on 4 vCPUs (Intel Xeon), summing to 3.7 min.", "r²SCAN single point, 5 runs: from 7 s (8 atoms, 560 k-points) to 17 s (16 atoms, 108 k-points, spin-polarised, light settings) on 16 vCPUs, summing to 72 s.", "r²SCAN relaxation (8 atoms, 252 k-points, 6 steps): 18 s on 16 vCPUs (Intel Xeon).", "r²SCAN single point with band energies (8 atoms, 288 k-points, bands at 435 k-points): 33 s on 16 vCPUs (Intel Xeon).", "Together these used 48 vCPU-minutes."]}}